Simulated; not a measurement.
{"formula": "Sr2PdAu7", "space_group": "P-4m2", "property": "Mössbauer parameters", "of": {"nucleus": "197Au"}, "method": {"name": "r²SCAN", "program": "dft", "known_error": "Those of linear gold(I) were 11 to 38% too small, and those of square-planar gold(III) up to 1.9 mm/s off, most of all where the measured one is near zero."}, "notes": ["Spin–orbit coupling is left out, which can move the gradients at and beside Au. In our tests it moved some heavy elements' by next to nothing, and Bi's in Bi₂Se₃ by over half.", "The line was fitted to shifts from −1.47 to +2.45 mm/s, so one outside that range may be further off."], "structure": {"cell": {"a": 4.148, "c": 12.796}, "sites": [["Sr", "2g", 0, 0.5, 0.2412], ["Pd", "1a", 0, 0, 0], ["Au", "1b", 0.5, 0.5, 0], ["Au", "1c", 0.5, 0.5, 0.5], ["Au", "1d", 0, 0, 0.5], ["Au", "2g", 0, 0.5, 0.6489], ["Au", "2g", 0, 0.5, 0.857]], "relaxed_in": "r²SCAN", "starting_structure": "a calculated one from the Alexandria database"}, "values": {"sites": {"Au1": {"isomer_shift_mm_per_s": null, "quadrupole_splitting_mm_per_s": 1.82, "Vzz_1e21_V_per_m2": 17.2, "asymmetry": 0, "Vzz_axis": "along c"}, "Au2": {"isomer_shift_mm_per_s": null, "quadrupole_splitting_mm_per_s": 1.32, "Vzz_1e21_V_per_m2": 12.4, "asymmetry": 0, "Vzz_axis": "along c"}, "Au3": {"isomer_shift_mm_per_s": null, "quadrupole_splitting_mm_per_s": 1.26, "Vzz_1e21_V_per_m2": 11.9, "asymmetry": 0, "Vzz_axis": "along c"}, "Au4": {"isomer_shift_mm_per_s": null, "quadrupole_splitting_mm_per_s": -3.44, "Vzz_1e21_V_per_m2": -32.5, "asymmetry": 0.04, "Vzz_axis": "along c (towards a neighbouring Au)"}, "Au5": {"isomer_shift_mm_per_s": null, "quadrupole_splitting_mm_per_s": -3.47, "Vzz_1e21_V_per_m2": -32.7, "asymmetry": 0.05, "Vzz_axis": "along c (towards a neighbouring Au)"}}}, "ground_state": {"method": "r²SCAN", "program": "dft", "energy_above_hull_meV_per_atom": 65, "magnetic_order": "none"}, "notes_on_the_results": {"notes": ["The parameters are for atoms at rest. Velocities are for the γ ray of 77.3 keV. The splitting has the sign of eQVzz, for the ground level's tabulated quadrupole moment Q of +547 mb (Stone, IAEA, INDC(NDS)-0833, 2021). A site's number counts its element's sites in the structure's order.", "At Au1 the isomer shift comes out as +1.69 mm/s.", "At Au2 the isomer shift comes out as +1.13 mm/s.", "At Au3 the isomer shift comes out as +1.12 mm/s.", "At Au4 the isomer shift comes out as +3.85 mm/s.", "At Au5 the isomer shift comes out as +4.14 mm/s.", "By Löwdin's projections in the DFT code, Au1's d orbitals hold 9.74 electrons, and dxy + dx²−y² − (dxz + dyz)/2 − dz² is +0.01, with z along the axis of Vzz; Au4's d orbitals hold 9.73 electrons, and dxy + dx²−y² − (dxz + dyz)/2 − dz² is +0.03, with z along the axis of Vzz; Au5's d orbitals hold 9.71 electrons, and dxy + dx²−y² − (dxz + dyz)/2 − dz² is +0.03, with z along the axis of Vzz. These counts move charge from anions to cations, so they compare only between sites with like neighbours, and to about 0.03 electron. A positive imbalance makes Vzz more positive, but uneven p orbitals, which aren't counted, often outweigh it.", "The isomer shift is against a source in Pt, from the density at the nucleus by a straight line that is fitted to the measured shifts of 12 sites. It misses those by nearly a fifth of their range, so the shift isn't given as a value."]}, "run_times": {"this_property": ["r²SCAN single point with electric field gradients (10 atoms, 1,800 k-points): 87 s on 4 vCPUs (Intel Xeon).", "r²SCAN single point with electric field gradients on a coarser k-mesh as a check (10 atoms, 864 k-points): 72 s on 4 vCPUs (Intel Xeon).", "r²SCAN single point (10 atoms, 392 k-points): 73 s on 4 vCPUs (Intel Xeon).", "Together these used 15 vCPU-minutes."]}}